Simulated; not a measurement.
{"formula": "Sn3GeSe4", "space_group": "Pm", "property": "electronic permittivity and Born charges", "method": {"name": "HSE06 perturbation theory, with the ions held, on the structure from r²SCAN+rVV10", "program": "dft", "known_error": "In our tests of HSE06 on 19 crystals without moments, the electronic permittivity was typically 2% from the measured one, and at worst 35% too low."}, "notes": ["The structure's stability wasn't tested in HSE06.", "The values leave out spin–orbit coupling."], "caution": "Some of these results are doubtful; see the notes after them.", "structure": {"cell": {"a": 4.579, "b": 4.039, "c": 11.367, "beta": 90.19}, "sites": [["Sn", "1a", 0, 0, 0], ["Sn", "1a", 0.2706, 0, 0.4906], ["Sn", "1b", 0.4959, 0.5, 0.7297], ["Ge", "1b", 0.7556, 0.5, 0.2351], ["Se", "1a", 0.3972, 0, 0.2528], ["Se", "1a", 0.8991, 0, 0.7574], ["Se", "1b", 0.4025, 0.5, 0.9668], ["Se", "1b", 0.8691, 0.5, 0.4547]], "relaxed_in": "r²SCAN+rVV10", "starting_structure": "a calculated one from the Open Quantum Materials Database"}, "values": {"electronic_permittivity": null, "refractive_index": null, "principal_refractive_indices": null, "birefringence": null, "reflectance_below_the_gap": null, "electronic_polarisability_Å3_per_formula_unit": null, "electronic_permittivity_tensor": null, "born_charges_e": null}, "ground_state": {"method": "r²SCAN+rVV10", "program": "dft", "energy_above_hull_meV_per_atom": 14, "magnetic_order": "none"}, "notes_on_the_results": {"notes": ["Those differ slightly, which adds to the error of any difference between the runs, and can by itself fail a check.", "The numbers that follow are only as calculated, and are too unsure to count as results. The response to a field didn't converge with the k-points of our usual mesh, and no finer one was run.", "Electronic permittivity ε∞, with the ions held: 14.16 along b, and from 11.97 to 12.49 in the plane of a and c, with a mean of 12.87. Well below the gap and above the vibrations, the mean gives a refractive index of 3.588, and the birefringence is 0.304. Light that passes straight through the layers has indices of 3.510 and 3.764, which differ by 0.254.", "Born charges in e, as means over directions, with their range over an element's sites: Sn +3.46 to +3.68, Ge +2.85, Se −3.62 to −3.24.", "Where the gap without exact exchange is narrow or closed, as it is here, HSE06's electronic permittivity can be far off.", "The remaining notes are on the crystal's structure and ground state.", "At its size, the gap in r²SCAN+rVV10 is typically 20 to 40% too narrow, by our tests, and can be under half the real one."]}, "run_times": {"this_property": ["HSE06 single point (8 atoms, 40 k-points): 33 s on 16 vCPUs (Intel Xeon).", "HSE06 DFPT permittivity and Born charges with their ground state (8 atoms, 40 k-points): 16 min on 16 vCPUs (Intel Xeon).", "r²SCAN DFPT permittivity and Born charges with their ground state (8 atoms, 40 k-points): 49 s on 16 vCPUs (AMD EPYC).", "r²SCAN DFPT permittivity and Born charges with their ground state (8 atoms, 100 k-points, 840-point k-mesh for the density and further k-points of its own for the field's response): 3.2 min on 16 vCPUs (AMD EPYC).", "Together these used 5.6 vCPU-hours."]}}